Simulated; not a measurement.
{"formula": "YScCF2", "space_group": "P3m1", "property": "electronic permittivity and Born charges", "method": {"name": "HSE06 perturbation theory, with the ions held, on the structure from r²SCAN", "program": "dft", "known_error": "In our tests of HSE06 on 19 crystals without moments, the electronic permittivity was typically 2% from the measured one, and at worst 35% too low."}, "notes": ["The indices and the reflectance, at normal incidence, hold well below the gap and above the vibrations, and the polarisability is by Clausius and Mossotti's relation. A single permittivity is a mean over directions, and the single index and the reflectance follow from the mean electronic permittivity. The principal indices are listed lowest first, and the birefringence is their spread.", "Tensors have x along a and y in the plane of a and b, and a Born tensor is that of the atom at its site's listed position, with a row for each direction of the field. An element's sites are numbered in the structure's order.", "The structure's stability wasn't tested in HSE06.", "The remaining notes are on the crystal's structure and ground state.", "The gap in r²SCAN is typically 20 to 30% too narrow, by our tests."], "caution": "Some of these results are doubtful; see the notes after them.", "structure": {"cell": {"a": 3.522, "c": 6.194}, "sites": [["Y", "1a", 0, 0, 0], ["Sc", "1b", "1/3", "2/3", 0.4204], ["C", "1c", "2/3", "1/3", 0.2208], ["F", "1a", 0, 0, 0.5801], ["F", "1b", "1/3", "2/3", 0.8148]], "relaxed_in": "r²SCAN", "starting_structure": "a calculated one from the Open Quantum Materials Database"}, "values": {"electronic_permittivity": 5.82, "refractive_index": 2.41, "principal_refractive_indices": [1.967, 2.607, 2.607], "birefringence": 0.64, "reflectance_below_the_gap": 0.171, "electronic_polarisability_Å3_per_formula_unit": 9.79, "electronic_permittivity_tensor": [[6.8, 0, 0], [0, 6.8, 0], [0, 0, 3.87]], "born_charges_e": [{"site": "Y", "mean": 3.57, "tensor": [[3.88, 0, 0], [0, 3.88, 0], [0, 0, 2.96]]}, {"site": "Sc", "mean": 3.47, "tensor": [[3.84, 0, 0], [0, 3.84, 0], [0, 0, 2.71]]}, {"site": "C", "mean": -3.62, "tensor": [[-4.54, 0, 0], [0, -4.54, 0], [0, 0, -1.76]]}, {"site": "F1", "mean": -1.7, "tensor": [[-1.61, 0, 0], [0, -1.61, 0], [0, 0, -1.89]]}, {"site": "F2", "mean": -1.72, "tensor": [[-1.57, 0, 0], [0, -1.57, 0], [0, 0, -2.02]]}]}, "ground_state": {"method": "r²SCAN", "program": "dft", "energy_above_hull_meV_per_atom": 61, "magnetic_order": "none"}, "notes_on_the_results": {"notes": ["Where the gap without exact exchange is narrow or closed, as it is here, HSE06's electronic permittivity can be far off."]}, "run_times": {"this_property": ["HSE06 single point (5 atoms, 75 k-points): 11 s on 16 vCPUs (Intel Xeon).", "HSE06 DFPT permittivity and Born charges with their ground state (5 atoms, 75 k-points, 600-point k-mesh for the field's response in a reduced basis, 864-point k-mesh for the sum of the electric susceptibility, 32-point k-mesh for the exact exchange in that response): 2.3 min on 16 vCPUs (AMD EPYC).", "Together these used 40 vCPU-minutes."]}}